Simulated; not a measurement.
{"formula": "BaCuAl", "space_group": "P4/nmm", "property": "orbital make-up of the electronic states", "method": {"name": "r²SCAN+rVV10, with Löwdin's projections of the states", "program": "our DFT code", "known_error": "In our tests on 61 crystals, our DFT code and VASP agreed within 0.05 eV on a centre and 1 point on a share nine times in ten, but another choice of orbitals often changes a share by 10 to 60% of itself, and typically moves a centre by 0.1 eV, or by 0.3 for an early metal's d and 0.7 for a metal's p."}, "notes": ["Our DFT code projects the states on free atoms' orbitals, made orthogonal by Löwdin's method, and our own script averages over energy, so counts and shares are approximate.", "A shell's centre is the mean energy of the middle 80% of its filled states, over all its element's atoms, and its marks are the means around their 10% and 90% points. Its count includes its share of the bonds, so a formally empty shell has one too.", "Energies are from the Fermi level, and states are counted down to −12 eV, or −17 for Ba 5p and Al 3p. A shell may have gaps between its marks, so its centre is a mean and needn't be a level. Weight in a distant band can pull a mark far out, and the centre too.", "Densities of states are of both spins, and are converged to about 5%, except beside narrow peaks and in dips. Those at the Fermi level are averaged over about 0.1 eV, so beside a steep edge they take in its tail.", "The rest of the states lies in shells that aren't named, such as most elements' outer s, or in no orbital, as between the atoms. Most metals' empty p shells aren't projected on, so their neighbours' counts and shares take in part of that weight.", "The empty d shell of Ba is projected on for the shares, and not for the counts.", "The d shell of Ba is wide enough to take in part of the neighbours' states, so its weight at the Fermi level can be too high.", "These states are calculated without spin–orbit coupling, which would split Ba 5p."], "caution": "The crystal's structure or ground state is in some doubt; see the notes after the results.", "structure": {"origin_choice": 2, "cell": {"a": 4.201, "c": 9.759}, "sites": [["Ba", "2c", 0.25, 0.25, 0.2987], ["Cu", "2c", 0.25, 0.25, 0.8671], ["Al", "2a", 0.75, 0.25, 0]], "relaxed_in": "r²SCAN+rVV10", "starting_structure": "a calculated one from the Alexandria database"}, "values": {"filled_shells": {"Ba 5p": {"electrons_per_atom": 6.0, "centre_eV": -14.0, "lower_mark_eV": -14.2, "upper_mark_eV": -13.8}, "Cu 3d": {"electrons_per_atom": 9.8, "centre_eV": -3.32, "lower_mark_eV": -3.9, "upper_mark_eV": -2.8}, "Al 3p": {"electrons_per_atom": 2.6, "centre_eV": -2.79, "lower_mark_eV": -6.9, "upper_mark_eV": -0.4}}, "states_at_the_fermi_level_per_eV_per_atom": 0.59, "mean_states_per_eV_per_atom_in_ranges_from_the_fermi_level": {"−1.5 to 0 eV": 0.59, "−0.3 to 0 eV": 0.62, "0 to 0.3 eV": 0.58, "0 to 1.5 eV": 0.66}, "shares_at_the_fermi_level_percent": {"Ba 5d": 45, "Al 3p": 27, "Cu 3d": 5, "the rest": 23}, "states_at_the_fermi_level_per_eV_per_atom_of_its_element": {"Ba 5d": 0.8, "Cu 3d": 0.092, "Al 3p": 0.47}}, "ground_state": {"method": "r²SCAN+rVV10", "program": "our DFT code", "energy_above_hull_meV_per_atom": 56, "magnetic_order": "ferromagnetic", "kind_of_order_is_decided_in_this_method": false}, "notes_on_the_results": {"notes": ["Within 1.5 eV of the Fermi level the density of states, per eV and atom and averaged over about 0.1 eV, is highest (0.93) at +1.40 eV. Within 1.5 eV of the Fermi level it is lowest (0.34) at the lower end of that range.", "The remaining notes are on the crystal's structure and ground state.", "The magnetic order is undecided, since no order with opposed spins was tried. DFT often gives a metal weak moments that the real one lacks, so this one's may not be real."]}, "run_times": {"this_property": ["Our DFT code, r²SCAN+rVV10 single point with density of states, 2 runs (6 atoms, 324 k-points, 1,792-point k-mesh for the density of states, spin-polarised): 25 to 28 s each on 16 vCPUs (AMD EPYC).", "Of these, the runs added for the analysis of the shells (methods run: r²SCAN+rVV10) used 6.7 vCPU-minutes.", "Of these, the runs added for the analysis of the Fermi level (methods run: r²SCAN+rVV10) used 7.5 vCPU-minutes.", "A calculation may also rest on runs that weren't added for it."]}}